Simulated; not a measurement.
{"formula": "HgCd4S5", "space_group": "R3m", "property": "surface energy and band edges", "of": {"face": "(0 1 -1 2)", "terminations": ["Cd, with S at 0.36 Å and Hg at 0.71 Å beneath it as cut", "S, with Cd at 0.36 Å, S at 0.71 Å, Cd at 1.07 Å, S at 1.43 Å, Cd at 1.78 Å, S at 2.13 Å and Hg at 2.49 Å beneath it as cut"]}, "method": {"name": "r²SCAN+rVV10 on a slab", "program": "dft"}, "notes": ["The cut breaks 7.1 Cd–S (2.53 to 2.54 Å) and 1.4 Hg–S (2.55 Å) bonds per nm², for the two new faces together.", "The slab's two sides differ, so its energy and stress are their means, and any pair of numbers is in the order of the terminations.", "The slab is bare and stoichiometric. A learned potential (PET-OMat) chose its cut.", "The values leave out spin–orbit coupling.", "The remaining notes are on the crystal's structure and ground state.", "Without spin–orbit coupling, a narrow gap in r²SCAN+rVV10 of a compound of Sb, Te, Hg or Tl can be too wide as well as too narrow."], "caution": "Some of these results are doubtful; see the notes after them.", "structure": {"cell": {"a": 4.144, "c": 50.699}, "sites": [["Hg", "3a", 0, 0, 0], ["Cd", "3a", 0, 0, 0.1997], ["Cd", "3a", 0, 0, 0.3999], ["Cd", "3a", 0, 0, 0.5995], ["Cd", "3a", 0, 0, 0.7999], ["S", "3a", 0, 0, 0.0503], ["S", "3a", 0, 0, 0.2497], ["S", "3a", 0, 0, 0.45], ["S", "3a", 0, 0, 0.6494], ["S", "3a", 0, 0, 0.8499]], "relaxed_in": "r²SCAN+rVV10", "starting_structure": "a calculated one from the Alexandria database", "slab": {"atoms": 50, "thickness_A": 17.8, "surface_cell": {"a": 4.14, "b": 17.07, "gamma": 90.0}}}, "values": {"mean_surface_energy_J_per_m2": null, "ionisation_energy_eV": null, "electron_affinity_eV": null}, "ground_state": {"method": "r²SCAN+rVV10", "program": "dft", "energy_above_hull_meV_per_atom": 12, "magnetic_order": "none"}, "notes_on_the_results": {"notes": ["As cut, the slab seems to have an electric field inside, from a polar cut or from charge that passes between its sides, and it wasn't relaxed. Another termination of this face needn't have one. Such a field tilts a slab's levels, and makes its energy depend on its thickness. So its figures are unreliable, and none is given as a value."], "on_the_method": {"known_error": "None applies, since it gives no value."}}, "run_times": {"this_property": ["The learned potential PET-OMat, first guess at the structure, which DFT may not use (10 atoms): 9 s on 4 vCPUs (AMD EPYC).", "The learned potential PET-OMat, screening and relaxations of candidate slabs, 4 runs (at most 128 atoms): from 59 s (1 face) to 5.3 min (14 faces) on 16 vCPUs (AMD EPYC), summing to 11 min.", "r²SCAN+rVV10 relaxation in a fixed cell, 4 runs (cell with vacuum): from 54 s (50 atoms, 8 k-points, 5 steps) to 2.3 min (80 atoms, 6 k-points, 4 steps) on 16 vCPUs (AMD EPYC), summing to 6.0 min.", "r²SCAN+rVV10 single point, 4 runs: from 27 s (10 atoms, 136 k-points) to 3.1 min (50 atoms, 8 k-points, cell with vacuum) on 4 vCPUs, summing to 4.7 min.", "r²SCAN+rVV10 single point, 18 runs: from 17 s (10 atoms, 119 k-points) to 9.6 min (100 atoms, 28 k-points, cell with vacuum) on 16 vCPUs, summing to 37 min.", "r²SCAN+rVV10 single point (80 atoms, 7 k-points, cell with vacuum): 5 s on one H100 GPU.", "r²SCAN+rVV10 single point with band energies (80 atoms, 8 k-points, bands at 17 k-points, cell with vacuum): 9 s on one H100 GPU.", "r²SCAN+rVV10 single point with band energies (10 atoms, 100 k-points, bands at 1 k-point): 15 s on 4 vCPUs (Intel Xeon 6975P-C).", "r²SCAN+rVV10 single point with band energies (80 atoms, 7 k-points, bands at 15 k-points, cell with vacuum): 3.6 min on 16 vCPUs (AMD EPYC).", "HSE06 single point (10 atoms, 100 k-points): 22 s on 16 vCPUs (AMD EPYC).", "HSE06 single point, 2 runs (50 atoms, cell with vacuum): 13 min (3 k-points) and 52 min (4 k-points) on 16 vCPUs (AMD EPYC).", "Together these used 33 vCPU-hours and 14 s of an H100.", "These runs were for 6 cuts of its faces together."]}}